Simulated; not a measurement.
{"material": "amorphous In₄₈Zn₂₆Zr₂₆ oxide", "family": "amorphous oxide semiconductors", "design": {"base": "In", "second": "Zr", "second_percent": 26, "third": "Zn", "third_percent": 26, "fourth": null, "fourth_percent": 0}, "nominal_atomic_percent": {"In": 19.2, "O": 60.0, "Zn": 10.4, "Zr": 10.4}, "method": "One cell of this glass, which learned potentials quenched from the melt and DFT then relaxed. One cell's values scatter about the glass's. Springs kept the hot anions from pairing. So fast a quench leaves more disorder than a real glass has, and the composition may really crystallise or unmix. VASP then calculated the cells in r²SCAN+rVV10 at one k-point, without spin. A cell counts as relaxed if no force is over 0.15 eV/Å. A learned potential proposes how the ions follow a strain or a field, and directions in which it slides are pinned. That can leave one cell's modulus a fifth too high. The moduli are Voigt's averages, an upper bound. Neighbours are counted within 1.32 times the cation's usual distance to its three nearest anions, and their means are over the cations. The mean bond length averages each kind of bond's median. The formation energy is from the elements' crystals and molecules, whose runs had their own cutoff and k-meshes, with no correction. The electrons' responses are plain r²SCAN's. ε∞ is from our DFT code, by perturbation theory on a 3×3×3 mesh, with the cells as VASP had relaxed them. The ions' part of κ is VASP's, with Born charges from a finite field at one k-point. The spectrum is VASP's, of independent electrons on a 3×3×3 mesh, with the empty bands raised by HSE06's shift. Tauc's line is fitted where α is 30,000 to 200,000 per cm, and no gap is given where it ends well below the cells' lowest transitions. The index is at 633 nm, from our DFT code's ε∞, with that spectrum's dispersion.", "check_against_measurements": {"summary": "Against measurements on dense films and bulk glasses of oxides and oxynitrides, this method's mean error, and its root-mean-square error in a change, were: density 1% low and 5% (45 cases); Young's modulus 18% low and 21% (29 cases); index 1% high and 3% (34 cases); dielectric constant κ 3% low and 37% (76 cases); Tauc gap 13% low and 23% (31 cases, and 1 with no value). Over amorphous materials of all sorts, they were 1% high and 2% for 50 bond lengths, and 1% high and 13% for 53 coordination numbers. No formation energy or thermal conductivity was compared. Those cases had ε∞ from VASP's finite field at one k-point, so the index and κ with our DFT code's ε∞ haven't been compared with measurements.", "properties": {"density": {"bar": "met", "least_change_taken_as_resolved": "12%"}, "Young's modulus": {"bar": "missed, with an error in a change of 21% (23% among films), against a bar of 11% and 64% for predicting no change", "least_change_taken_as_resolved": "26%"}, "refractive index": {"bar": "missed, with an error in a change of 4.1% among films, against a bar of 3.5% and 19% for predicting no change", "least_change_taken_as_resolved": "7%"}, "dielectric constant κ": {"bar": "missed, with an error in a change of 37% (45% among films), against a bar of 15% and 90% for predicting no change", "least_change_taken_as_resolved": "57%"}, "mean bond length": {"bar": "missed, with an error in a change of 2.7% among films, against a bar of 2% and 22% for predicting no change", "least_change_taken_as_resolved": "4%"}, "mean coordination number": {"bar": "missed, with an error in a change of 13% (15% among films), against a bar of 10% and 69% for predicting no change", "least_change_taken_as_resolved": "17%"}}}, "atoms_in_the_cell": {"In": 20, "O": 61, "Zn": 11, "Zr": 10}, "density_g_per_cm3": 6.116, "youngs_modulus_gpa": 110.229, "mean_coordination": 5.317, "mean_bond_length_angstrom": 2.1, "formation_energy_ev_per_atom": -2.251, "static_dielectric_constant": 17.553, "refractive_index": 2.13, "bulk_modulus_gpa": 120.702, "shear_modulus_gpa": 40.892, "electronic_dielectric_constant": 4.346, "hse06_gap_between_levels_at_gamma_ev": 2.866, "failures": [], "structure_from_the_learned_potential": {"cubic_cell_side_angstrom": 11.012, "positions_angstrom": {"In": [[0.373, 3.868, 1.21], [8.462, 4.74, 10.453], [7.015, 8.197, 8.509], [9.462, 6.799, 3.112], [5.982, 2.986, 5.753], [3.787, 7.991, 7.508], [6.121, 1.264, 2.393], [8.97, 1.017, 3.945], [0.625, 9.146, 4.452], [10.915, 6.576, 9.677], [8.592, 0.779, 7.594], [0.842, 0.805, 6.506], [1.359, 10.149, 10.594], [6.472, 6.291, 5.309], [8.852, 8.97, 6.021], [8.896, 1.51, 0.53], [8.996, 5.384, 6.85], [1.037, 0.88, 3.022], [1.607, 5.299, 6.812], [8.021, 3.965, 2.83]], "O": [[10.777, 5.106, 2.862], [2.008, 10.885, 4.637], [1.603, 2.863, 2.864], [4.965, 11.002, 1.067], [10.28, 7.957, 1.539], [8.057, 5.55, 1.431], [1.646, 7.822, 3.247], [9.955, 3.224, 10.847], [6.739, 4.051, 9.618], [2.447, 9.253, 8.541], [5.639, 6.994, 7.165], [2.637, 1.334, 7.344], [2.879, 6.847, 5.884], [7.134, 2.844, 1.192], [5.068, 8.742, 9.314], [2.123, 0.043, 1.48], [4.292, 9.825, 6.518], [2.687, 8.423, 0.473], [4.564, 5.434, 0.35], [7.221, 2.421, 4.052], [10.255, 10.884, 0.198], [8.224, 5.477, 4.327], [7.936, 8.356, 2.402], [4.644, 3.454, 7.948], [7.568, 9.247, 10.56], [3.756, 6.277, 8.893], [6.921, 1.932, 7.194], [10.091, 7.825, 4.79], [8.091, 0.309, 2.086], [2.087, 3.192, 0.111], [0.015, 8.775, 9.691], [1.039, 5.816, 0.299], [10.664, 4.667, 5.972], [10.915, 1.783, 4.891], [3.036, 5.32, 2.756], [6.946, 4.752, 6.796], [5.856, 10.787, 3.883], [10.509, 10.537, 3.271], [5.335, 6.976, 3.692], [2.454, 0.763, 9.911], [7.065, 8.375, 5.012], [8.952, 6.811, 10.249], [4.458, 2.657, 2.141], [4.55, 2.552, 10.365], [5.017, 4.57, 4.759], [0.114, 9.825, 6.407], [10.494, 1.494, 7.961], [8.434, 7.281, 7.238], [8.421, 9.761, 8.067], [0.66, 6.815, 7.794], [9.786, 2.664, 2.684], [5.586, 8.083, 1.167], [9.727, 4.789, 8.727], [4.3, 1.873, 4.881], [3.952, 9.106, 3.564], [7.926, 1.275, 9.696], [8.609, 0.001, 5.648], [2.051, 4.059, 5.152], [1.528, 3.885, 8.371], [5.252, 0.342, 8.977], [6.375, 6.63, 9.915]], "Zn": [[9.334, 9.739, 9.85], [0.742, 8.733, 7.82], [3.579, 9.715, 1.73], [9.509, 9.744, 1.754], [5.462, 3.765, 0.636], [3.573, 10.804, 8.261], [2.821, 4.88, 0.734], [5.799, 10.241, 10.492], [3.383, 1.498, 0.681], [1.112, 7.466, 1.405], [10.743, 3.163, 8.833]], "Zr": [[0.196, 3.733, 4.304], [6.158, 2.073, 9.083], [7.539, 7.481, 0.585], [3.332, 6.958, 3.915], [3.561, 3.558, 3.778], [5.529, 5.269, 8.435], [2.899, 2.578, 9.014], [4.351, 7.34, 10.66], [6.151, 8.821, 3.303], [4.068, 10.837, 4.909]]}}, "structure_relaxed_by_dft": {"cubic_cell_side_angstrom": 11.001, "positions_angstrom": {"In": [[0.369, 3.862, 1.205], [8.452, 4.736, 10.418], [7.02, 8.181, 8.506], [9.457, 6.794, 3.107], [5.977, 2.989, 5.745], [3.778, 7.983, 7.501], [6.115, 1.264, 2.388], [8.954, 1.001, 3.939], [0.633, 9.138, 4.453], [10.896, 6.584, 9.668], [8.589, 0.774, 7.583], [0.85, 0.813, 6.492], [1.362, 10.135, 10.589], [6.457, 6.289, 5.301], [8.847, 8.959, 6.015], [8.9, 1.513, 0.539], [8.99, 5.383, 6.82], [1.018, 0.882, 3.0], [1.622, 5.302, 6.821], [8.021, 3.962, 2.825]], "O": [[10.754, 5.094, 2.856], [2.001, 10.899, 4.629], [1.611, 2.862, 2.871], [4.955, 10.986, 1.079], [10.274, 7.941, 1.526], [8.057, 5.538, 1.419], [1.646, 7.819, 3.241], [9.945, 3.227, 10.823], [6.702, 4.041, 9.647], [2.444, 9.239, 8.556], [5.629, 6.991, 7.158], [2.647, 1.34, 7.329], [2.869, 6.854, 5.877], [7.134, 2.834, 1.193], [5.064, 8.721, 9.317], [2.12, 0.04, 1.478], [4.284, 9.816, 6.523], [2.681, 8.409, 0.477], [4.563, 5.436, 0.35], [7.228, 2.424, 4.052], [10.265, 10.886, 0.213], [8.223, 5.466, 4.332], [7.931, 8.326, 2.399], [4.645, 3.438, 7.935], [7.562, 9.235, 10.559], [3.748, 6.26, 8.875], [6.925, 1.938, 7.188], [10.088, 7.813, 4.784], [8.075, 0.292, 2.081], [2.075, 3.178, 0.109], [0.011, 8.774, 9.689], [1.034, 5.798, 0.289], [10.67, 4.669, 5.968], [10.878, 1.786, 4.891], [3.035, 5.32, 2.743], [6.935, 4.749, 6.804], [5.851, 10.786, 3.881], [10.491, 10.517, 3.273], [5.332, 6.976, 3.674], [2.447, 0.76, 9.898], [7.055, 8.369, 5.001], [8.929, 6.815, 10.222], [4.459, 2.652, 2.129], [4.542, 2.545, 10.35], [5.013, 4.579, 4.748], [0.11, 9.824, 6.401], [10.49, 1.494, 7.948], [8.429, 7.274, 7.224], [8.421, 9.75, 8.064], [0.664, 6.815, 7.79], [9.784, 2.643, 2.647], [5.567, 8.087, 1.167], [9.709, 4.788, 8.7], [4.297, 1.879, 4.871], [3.945, 9.1, 3.581], [7.938, 1.279, 9.687], [8.579, 10.996, 5.641], [2.057, 4.069, 5.149], [1.526, 3.89, 8.372], [5.262, 0.324, 8.971], [6.363, 6.611, 9.908]], "Zn": [[9.325, 9.747, 9.852], [0.737, 8.737, 7.817], [3.562, 9.703, 1.75], [9.501, 9.724, 1.748], [5.472, 3.766, 0.615], [3.567, 10.792, 8.269], [2.817, 4.87, 0.721], [5.791, 10.22, 10.501], [3.376, 1.491, 0.681], [1.114, 7.451, 1.4], [10.734, 3.162, 8.833]], "Zr": [[0.201, 3.727, 4.307], [6.156, 2.057, 9.075], [7.522, 7.46, 0.583], [3.331, 6.952, 3.911], [3.56, 3.553, 3.765], [5.522, 5.255, 8.423], [2.891, 2.576, 9.005], [4.333, 7.333, 10.649], [6.149, 8.825, 3.288], [4.062, 10.832, 4.916]]}}, "run_times": ["r²SCAN response to a field in our DFT code, 4 runs (98 to 105 atoms): 29 to 35 s each on one H100."]}